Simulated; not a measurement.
{"formula": "Ir3Zn5", "space_group": "Cmmm", "property": "relaxed structure and formation energy", "method": {"name": "r²SCAN", "program": "our DFT code", "known_error": "On alloys and other crystals with few anions or none in our tests, it missed measured formation enthalpies by 0.05 eV per atom and volumes by 1.5% on average. Its competing phases and elements may have used any of our builds. Put on one zero, their energies agreed within 0.13 meV per atom in nine of ten, but about one magnetic run in fifty ended in another state."}, "notes": ["A learned potential took the relaxation's first steps, and DFT finished it. No distortion of lower symmetry was looked for, except any that an order of spins or orbitals brings, so the crystal may be unstable against one.", "The values with spin–orbit coupling rest on a further run, with no atom moved. All the others leave it out. In our tests on six compounds, our DFT code and VASP differed by 0.01 eV per atom on average in the coupling's effect on the formation energy.", "The hull is built from a list of measured and predicted phases of these elements, in the same method. Most of those were relaxed by a learned potential and then loosely by DFT, which in a few left the potential's cell as it was.", "In our tests the cohesive energies of 22 transition metals missed by 0.4 eV per atom on average, and a compound carries its elements' errors in proportion.", "The states at the Fermi level are averaged over about 0.1 eV.", "A label such as Ir1 counts that element's sites, in the structure's order.", "The formation energy is relative to fcc Ir and hcp Zn.", "Our list of phases has no other structure of this formula, so none was compared."], "structure": {"cell": {"a": 7.227, "b": 7.559, "c": 4.002}, "sites": [["Ir", "2a", 0, 0, 0], ["Ir", "4j", 0, 0.2821, 0.5], ["Zn", "2b", 0.5, 0, 0], ["Zn", "4e", 0.25, 0.25, 0], ["Zn", "4h", 0.2223, 0, 0.5]], "relaxed_in": "r²SCAN", "before_relaxation": {"source": "a calculated one from the Alexandria database", "space_group": "Cmmm", "cell": {"a": 7.384, "b": 7.61, "c": 4.031}, "sites": [["Ir", "2a", 0, 0, 0], ["Ir", "4j", 0, 0.2805, 0.5], ["Zn", "2b", 0.5, 0, 0], ["Zn", "4e", 0.25, 0.25, 0], ["Zn", "4h", 0.2236, 0, 0.5]]}}, "values": {"formation_energy_eV_per_atom": -0.233, "energy_above_hull_meV_per_atom": 49, "cohesive_energy_eV_per_atom": 3.82, "band_gap_eV": 0.0, "states_at_fermi_level_per_eV_per_atom": 0.35, "unenhanced_sommerfeld_coefficient_mJ_per_K2_per_mol_of_atoms": 0.83, "density_g_per_cm3": 13.73, "volume_Å3_per_atom": 13.66, "magnetic_order": "none", "formation_energy_with_spin_orbit_eV_per_atom": -0.217, "band_gap_with_spin_orbit_eV": 0.0, "states_at_fermi_level_with_spin_orbit_per_eV_per_atom": 0.37, "dimensions_of_bonding": 3, "is_polar": false, "nearest_neighbours_Å": {"Ir–Zn": 2.57}, "neighbours": {"Ir1": "8 Zn (4 at 2.57 and 4 at 2.61 Å) and 4 Ir at 2.92 Å [cuboctahedron]", "Ir2": "10 Zn at 2.59 to 2.71 Å and 2 Ir at 2.92 Å", "Zn1": "4 Ir at 2.59 Å and 8 Zn (4 at 2.61 and 4 at 2.83 Å) [cuboctahedron]", "Zn2": "6 Ir (2 at 2.61 and 4 at 2.71 Å) and 6 Zn (2 at 2.61 and 4 at 2.76 Å) [cuboctahedron]", "Zn3": "6 Ir (2 at 2.57, 2 at 2.60 and 2 at 2.67 Å) and 6 Zn (4 at 2.76 and 2 at 2.83 Å)"}, "lowest_mixture_of_other_formulas": [{"formula": "Ir4Zn9", "space_group": "I4/mmm", "share_of_atoms": 0.65, "formation_energy_eV_per_atom": -0.305, "structure_is_from": "our own calculations"}, {"formula": "IrZn", "space_group": "C2/m", "share_of_atoms": 0.35, "formation_energy_eV_per_atom": -0.24, "structure_is_from": "OQMD"}], "energy_above_that_mixture_meV_per_atom": 49}, "notes_on_the_results": {"notes": ["The relaxed crystal is itself among the listed phases, one from Alexandria.", "No lower state came from starting with parallel or opposed spins."]}, "run_times": {"relaxation_and_ground_state": ["The learned potential PET-MAD, first guess at the structure, which DFT may not use (8 atoms): 10 s on 4 vCPUs (Intel Xeon).", "Our DFT code, r²SCAN single point, 8 runs (8 atoms): from 6 s (72 k-points, spin-polarised) to 28 s (800 k-points) on 4 vCPUs, summing to 1.9 min.", "Our DFT code, r²SCAN single point, 5 runs (spin-polarised, light settings): from 5 s (8 atoms, 300 k-points) to 13 s (16 atoms, 160 k-points) on 16 vCPUs, summing to 49 s.", "Our DFT code, r²SCAN relaxation (8 atoms, 350 k-points, 6 steps): 36 s on 16 vCPUs (Intel Xeon).", "Our DFT code, r²SCAN single point with band energies (8 atoms, 448 k-points, bands at 322 k-points): 14 s on 4 vCPUs (AMD EPYC 9R45).", "Our DFT code, r²SCAN single point with density of states (8 atoms, 192 k-points, 1,536-point k-mesh for the density of states): 20 s on 4 vCPUs (Intel Xeon 6975P-C).", "Our DFT code, r²SCAN+SOC single point with density of states (8 atoms, 192 k-points, 1,536-point k-mesh for the density of states): 27 s on 16 vCPUs (Intel Xeon).", "Together these used 40 vCPU-minutes."]}}